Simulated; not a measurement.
{"formula": "CuGeO3", "space_group": "Pmma", "property": "orbital make-up of the electronic states", "method": {"name": "r²SCAN+U+rVV10 (U = 3 eV on Cu), with Löwdin's projections of the states", "program": "our DFT code", "known_error": "In our tests on eleven compounds of Cr to Ni, VASP's U, which acts on other orbitals than our DFT code's, gave the d states 1 to 9 points more of the valence edge, in one made the lowest empty state another band's, and moved the d states' centre up by up to 0.4 eV and the anion's p down by up to 0.6 in the five where those were compared, while another choice of orbitals often changes a share by 10 to 60% of itself."}, "notes": ["Our DFT code projects the states on free atoms' orbitals, made orthogonal by Löwdin's method, and our own script averages over energy, so counts and shares are approximate.", "A shell's centre is the mean energy of the middle 80% of its filled states, over all its element's atoms, and its marks are the means around their 10% and 90% points. Its count includes its share of the bonds, so a formally empty shell has one too.", "What a shell has below the lowest energy that is counted, as in the 2s bands of N, O and F, is left out, so its count can be short.", "Energies are from the valence-band top, and states are counted down to −12 eV, or −17 for Ge 4s. A shell may have gaps between its marks, so its centre is a mean and needn't be a level. Weight in a distant band can pull a mark far out, and the centre too.", "The U lowers the filled states of the shell that it acts on and raises the empty ones, so these figures depend on its size.", "The shares of the highest filled and the lowest empty state are means over any states that are degenerate with them. Those within 0.3 eV can differ, since a flatter band nearby can outweigh that state.", "The rest of the states lies in shells that aren't named, such as most elements' outer s, or in no orbital, as between the atoms. Most metals' empty p shells aren't projected on, so their neighbours' counts and shares take in part of that weight.", "The remaining notes are on the crystal's structure and ground state.", "In our tests on ten oxides and oxychlorides of divalent Cu, the gap in r²SCAN with a U missed measured ones by 0.4 eV on average, and was from 1.0 too narrow to 0.4 too wide.", "r²SCAN+U+rVV10 can choose the wrong magnetic order, or give one to a crystal that really has none."], "caution": "The crystal's structure or ground state is in some doubt; see the notes after the results.", "structure": {"cell": {"a": 8.215, "b": 2.947, "c": 4.806}, "sites": [["Cu", "2a", 0, 0, 0], ["Ge", "2f", 0.25, 0.5, 0.437], ["O", "2e", 0.25, 0, 0.6448], ["O", "4j", 0.078, 0.5, 0.2247]], "relaxed_in": "r²SCAN+U+rVV10 (U = 3 eV on Cu)", "starting_structure": "a calculated one from the Materials Project"}, "values": {"filled_shells": {"Cu 3d": {"electrons_per_atom": 9.2, "centre_eV": -3.15, "lower_mark_eV": -5.4, "upper_mark_eV": -1.1}, "Ge 4s": {"electrons_per_atom": 0.5, "centre_eV": -8.05, "lower_mark_eV": -9.0, "upper_mark_eV": -5.2}, "Ge 4p": {"electrons_per_atom": 1.0, "centre_eV": -4.98, "lower_mark_eV": -6.7, "upper_mark_eV": -2.4}, "O 2p": {"electrons_per_atom": 5.1, "centre_eV": -3.29, "lower_mark_eV": -6.6, "upper_mark_eV": -0.8}}, "shares_within_0.3_eV_of_the_valence_band_top_percent": {"O 2p": 72, "Cu 3d": 23, "Ge 4p": 1, "the rest": 3}, "shares_within_0.3_eV_of_the_conduction_band_bottom_percent": {"Cu 3d": 67, "O 2p": 22, "Ge 4p": 3, "Ge 4s": 1, "the rest": 6}, "shares_of_the_highest_filled_state_percent": {"O 2p": 77, "Cu 3d": 21, "Ge 4p": 1, "the rest": 2}, "shares_of_the_lowest_empty_state_percent": {"Cu 3d": 69, "O 2p": 19, "Ge 4p": 3, "Ge 4s": 1, "the rest": 7}}, "ground_state": {"method": "r²SCAN+U+rVV10", "program": "our DFT code", "energy_above_hull_meV_per_atom": 43, "magnetic_order": "antiferromagnetic"}, "notes_on_the_results": {"notes": ["The remaining notes are on the crystal's structure and ground state.", "The crystal's relaxation began in space group Pbam with 80 atoms in the primitive cell, and ended within 0.03 Å of the higher symmetry of space group Pmma.", "The electrons with a U may settle in several states, and this is the lowest that a search found in this cell."]}, "run_times": {"this_property": ["Our DFT code, r²SCAN+U+rVV10 single point with density of states (80 atoms, 3×3×3 k-mesh, 210-point k-mesh for the density of states, spin-polarised): 11 min on 16 vCPUs (AMD EPYC)."]}}